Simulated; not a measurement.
{"formula": "CuZn3InS5", "space_group": "P1", "property": "point defect", "of": {"defect": "S vacancy", "site": ["S", "1a", 0.3694, 0.1957, 0.3999]}, "method": {"name": "DD-RSH-CAM supercell at one k-point, with the atoms held where r²SCAN left them after a search in PBEsol, and corrected for its size", "program": "VASP 6.6.1, with our DFT code for the band gap and the permittivities, and pydefect 0.10.1 for the correction", "known_error": "Seven anion vacancies' levels were 0.2 eV from measured ones on average."}, "notes": ["The remaining notes are on the crystal's structure and ground state.", "r²SCAN puts Cu's and Ag's filled d levels too high, so such a compound's gap is typically 0.6 to 1.1 eV too narrow, and can close."], "caution": "Some of these results are doubtful; see the notes after them.", "values": {"host_band_gap_eV": 2.89, "stable_charges": [2, 0], "further_charges_may_be_stable": true, "transition_levels": [{"charges": "+2/0", "above_valence_band_eV": 1.45, "below_conduction_band_eV": 1.44}]}, "structure": {"cell": {"a": 6.321, "b": 6.658, "c": 10.172, "alpha": 109.11, "beta": 90.02, "gamma": 89.97}, "sites": [["Cu", "1a", 0, 0, 0], ["Cu", "1a", 0.4993, 0.8712, 0.3973], ["Zn", "1a", 0.0033, 0.2028, 0.4015], ["Zn", "1a", 0.4972, 0.265, 0.2067], ["Zn", "1a", 0.496, 0.4629, 0.5892], ["Zn", "1a", 0.4987, 0.6697, 0.0017], ["Zn", "1a", 0.9903, 0.4022, 0.7944], ["Zn", "1a", 0.9972, 0.7995, 0.598], ["In", "1a", 0.499, 0.0616, 0.7994], ["In", "1a", 0.9978, 0.5984, 0.1997], ["S", "1a", 0.3627, 0.9988, 0.0099], ["S", "1a", 0.3657, 0.4143, 0.7971], ["S", "1a", 0.3674, 0.7907, 0.5868], ["S", "1a", 0.3694, 0.1957, 0.3999], ["S", "1a", 0.3907, 0.6001, 0.2006], ["S", "1a", 0.8624, 0.88, 0.4077], ["S", "1a", 0.8675, 0.2478, 0.1984], ["S", "1a", 0.8677, 0.6714, 0.9895], ["S", "1a", 0.8672, 0.4698, 0.5974], ["S", "1a", 0.8913, 0.0678, 0.8014]], "relaxed_in": "r²SCAN", "starting_structure": "a calculated one from the Materials Project"}, "ground_state": {"method": "r²SCAN", "program": "our DFT code", "energy_above_hull_meV_per_atom": 11, "magnetic_order": "none"}, "notes_on_the_results": {"notes": ["Charges from +2 to 0 were calculated, in a supercell of 80 atoms whose images lie 12.0 Å apart. There, at one mean-value k-point, away from Γ, VASP relaxed nine defect structures with PBEsol, and then, with r²SCAN, the best at each charge that the defect held. A relaxation stops, often at its first step in the second functional, once it is predicted to gain under 4 meV more in the first or 8 meV in the second, and that gain is counted. One that runs out of steps may have up to 50 meV left. The size correction (after Kumagai and Oba) uses a static permittivity of 8.9 to 9.6 by axis. Of three sites it is on the one that is lowest at a charge of +2, by 0.16 and 0.58 eV in PBEsol. Its other charges were started only there, and on another site its levels may differ. Of the ten sites that S has, only three were calculated.", "VASP then ran DD-RSH-CAM on four of the defect's structures and on the perfect cell, with the atoms held. Those are the states that were stable in r²SCAN or might become so, and the hybrid hasn't tested any other charge. The valence-band top is the perfect cell's highest level, moved by r²SCAN's step from its k-point to the true top, and the gap of 2.9 eV is DD-RSH-CAM's by our DFT code. DD-RSH-CAM's share of exact exchange falls from 100% at short range to 16% at long range, which is the inverse of the crystal's electronic permittivity, and is half way between at 0.4 Å. In our tests DD-RSH-CAM gives Cu₂O its measured gap, but makes those of CuCl, CuBr and CuI 0.5 to 0.8 eV too wide.", "As the Fermi level rises through the gap, the defect's charge seems to go from +2 to 0. (+2/0) lies 1.45 eV above the valence-band top and 1.44 eV below the conduction-band bottom. It takes more than one electron at once (negative U), and there the charge +1 lies 0.39 eV higher. No negative state was found to be stable in the gap.", "Counting from the valence-band top, the study from r²SCAN's energies, in HSE06's gap of 2.2 eV, has (+2/0) at 1.00 eV. That puts (+2/0) 1.18 eV below HSE06's conduction-band bottom.", "At a charge of +2, its nearest Cu (at first 2.30 Å away) moves about 0.6 Å outwards, and its 3 nearest Zn (at first 2.31 Å away) move about 0.65 Å outwards. At a charge of 0, its nearest Cu (at first 2.30 Å away) moves about 0.55 Å outwards, and its 3 nearest Zn (at first 2.31 Å away) move about 0.45 Å inwards.", "No run was made at a negative charge, since the search stops where PBEsol shows no level of the defect's own for more electrons, so such a state isn't ruled out.", "The study in r²SCAN has these doubts, which the hybrid hasn't tested. A separate search, for the crystal's doping limits, found this defect lower, with a formation energy at the valence-band top of 3.91 eV at a charge of −1 and 6.46 eV at −2, though perhaps on another site. So a stable charge or a level may be missing or wrong here."]}, "run_times": {"this_property": ["Our DFT code, r²SCAN DFPT permittivity and Born charges with their ground state (20 atoms, 60 k-points, further k-points of its own for the field's response): 3.7 min on 16 vCPUs (AMD EPYC).", "Our DFT code, RPA@r²SCAN dielectric matrix at one q-point with its ground state (20 atoms, 2 k-points, 1,687 empty bands, 150 eV screening cutoff): 49 s on 16 vCPUs (Intel Xeon).", "Our DFT code, DD-RSH-CAM single point (20 atoms, 36 k-points): 4.5 min on 32 vCPUs (AMD EPYC).", "Our DFT code, r²SCAN single point (20 atoms, 24 k-points): 15 s on 4 vCPUs (AMD EPYC 9R45).", "Our DFT code, HSE06 single point (20 atoms, 36 k-points): 3.3 min on 32 vCPUs (AMD EPYC).", "Our DFT code, r²SCAN single point with band energies (20 atoms, 75 k-points, bands at 4 k-points): 21 s on 16 vCPUs (AMD EPYC).", "Our DFT code, r²SCAN DFPT Γ-point phonons, permittivity and Born charges with their ground state (20 atoms, 60 k-points, further k-points of its own for the field's response): 7.4 min on 16 vCPUs (AMD EPYC).", "pydefect, finite-size charge corrections, 17 runs: 1 to 4 s each on 4 vCPUs, summing to 40 s.", "Its runs, timed or not, include those on the perfect crystal, and the semilocal search for the defect's structures."]}}